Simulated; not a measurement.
{"formula": "BaMoO3", "space_group": "Cm", "property": "surface energy and band edges", "of": {"face": "(1 0 -1)", "terminations": ["Mo, with 2 O at 0.09 Å, Mo at 0.22 Å, 2 O at 0.54 Å, Ba at 1.43 Å and O at 1.71 Å beneath it as cut", "2 O, with Ba at 0.87 Å and O at 1.11 Å beneath it as cut"]}, "method": {"name": "r²SCAN+U (U = 2.7 eV on Mo) on a slab", "program": "dft"}, "notes": ["The cut breaks 24.0 Ba–O (2.88 to 3.10 Å), 6.8 Mo–O (2.04 to 2.09 Å) and 1.7 Mo–Mo (2.55 Å) bonds per nm², for the two new faces together.", "The slab's two sides differ, so its energy and stress are their means, and any pair of numbers is in the order of the terminations.", "In the slab's middle, the orbitals that have a U started from the crystal's own filling. Near its faces they went on from a thinner slab's, which had started from that too. The free atoms were slightly shaken. The outer ions' other fillings weren't searched, and one may lie lower.", "The slab is bare and stoichiometric. A learned potential (PET-OMat) chose its cut and starting positions, from which r²SCAN+U relaxed it, with its middle held.", "The remaining notes are on the crystal's structure and ground state.", "The gap in r²SCAN+U may be too narrow, but a U on Mo or W can also open a gap in a crystal that is really a metal.", "r²SCAN+U can choose the wrong magnetic order, or give one to a crystal that really has none.", "With a U, an order of the d orbitals can distort a crystal far more than it really does."], "caution": "Some of these results are doubtful; see the notes after them.", "structure": {"cell": {"a": 10.257, "b": 5.889, "c": 8.019, "beta": 115.58}, "sites": [["Ba", "2a", 0, 0, 0], ["Ba", "2a", 0.2111, 0, 0.6348], ["Ba", "2a", 0.429, 0, 0.2773], ["Mo", "2a", 0.592, 0, 0.7829], ["Mo", "2a", 0.7151, 0, 0.1356], ["Mo", "2a", 0.8324, 0, 0.4936], ["O", "2a", 0.4947, 0, 0.9573], ["O", "2a", 0.7038, 0, 0.6361], ["O", "2a", 0.9329, 0, 0.3142], ["O", "4b", 0.1905, 0.2698, 0.3091], ["O", "4b", 0.234, 0.2636, 0.9662], ["O", "4b", 0.4606, 0.2539, 0.6392]], "relaxed_in": "r²SCAN+U (U = 2.7 eV on Mo)", "starting_structure": "a calculated one from the Open Quantum Materials Database", "slab": {"atoms": 150, "thickness_A": 18.7, "surface_cell": {"a": 5.89, "b": 19.85, "gamma": 90.0}}}, "values": {"mean_surface_energy_J_per_m2": null, "ionisation_energy_eV": null, "electron_affinity_eV": null}, "ground_state": {"method": "r²SCAN+U", "program": "dft", "energy_above_hull_meV_per_atom": 107, "magnetic_order": "antiferromagnetic"}, "notes_on_the_results": {"notes": ["Those differ slightly, which adds to the error of any difference between the runs, and can by itself fail a check.", "The slab, or the cell that it's set against, may not have kept the crystal's state of spins and orbitals. So its figures are unreliable, and none is given as a value.", "The remaining notes are on the crystal's structure and ground state.", "The crystal's relaxation began in space group R-3m with 15 atoms in the primitive cell, and didn't keep that symmetry.", "The crystal lies 107 meV per atom above another structure of this formula, one built by analogy with a form of SrMoO₃, in space group P4/mmm.", "Another structure of this formula, one from the Materials Project in space group P4/mmm, lies 87 meV per atom below the crystal.", "A U works against bonds between atoms of Mo or W, and favours moments in their place: in our tests with r²SCAN, it removed the pairs of MoO₂'s measured structure, and took the real La₂Mo₂O₇ from 9 to 67 meV per atom above the hull. This crystal has such bonds, so its energy above the hull is probably too high. Here such atoms have moments and lie near enough to bond, so those moments, the structure and any gap may be false."], "on_the_method": {"known_error": "None applies, since it gives no value."}}, "run_times": {"this_property": ["The learned potential PET-OMat, first guess at the structure, which DFT may not use (30 atoms): 12 s on 4 vCPUs (Intel Xeon).", "The learned potential PET-OMat, screening and relaxations of candidate slabs, 5 runs: from 2.0 min (at most 96 atoms, 1 face) to 7.3 min (at most 96 atoms, 8 faces) on 16 vCPUs (AMD EPYC), summing to 22 min.", "r²SCAN+U single point, 2 runs (90 atoms, spin-polarised, cell with vacuum): 52 min (25 k-points) and 2.2 h (100 k-points) on 32 vCPUs.", "r²SCAN+U single point, 22 runs (spin-polarised): from 28 s (30 atoms, 75 k-points) to 36 min (150 atoms, 10 k-points, cell with vacuum) on 16 vCPUs, summing to 2.9 h.", "r²SCAN+U single point, 3 runs (spin-polarised, cell with vacuum): from 8.3 min (90 atoms, 70 k-points) to 47 min (150 atoms, 30 k-points) on 32 vCPUs, summing to 76 min.", "r²SCAN+U relaxation in a fixed cell, 9 runs (spin-polarised): from 4.5 min (30 atoms, 75 k-points, 10 steps) to 40 min (90 atoms, 8 k-points, cell with vacuum, 9 steps) on 16 vCPUs, summing to 1.7 h.", "r²SCAN+U relaxation in a fixed cell, 3 runs (spin-polarised): from 16 min (90 atoms, 35 k-points, cell with vacuum, 11 steps) to 58 min (150 atoms, 8 k-points, cell with vacuum, 26 steps) on 32 vCPUs, summing to 97 min.", "r²SCAN+U single point with band energies (90 atoms, 70 k-points, bands at 29 k-points, spin-polarised, cell with vacuum): 14 min on 32 vCPUs (Intel Xeon).", "r²SCAN+U single point with band energies, 4 runs (spin-polarised): from 10 s (30 atoms, 24 k-points, bands at 1 k-point) to 32 min (150 atoms, 10 k-points, bands at 14 k-points, cell with vacuum) on 16 vCPUs, summing to 39 min.", "HSE06 single point with band energies (30 atoms, 24 k-points, bands at 3 k-points, spin-polarised): 2.0 min on 16 vCPUs (AMD EPYC).", "HSE06 single point with band energies (30 atoms, 24 k-points, bands at 3 k-points, spin-polarised): 45 s on 32 vCPUs (AMD EPYC).", "PBEsol+U single point, 2 runs (30 atoms, 9 k-points, spin-polarised): 17 to 22 s each on 4 vCPUs (AMD EPYC).", "PBEsol+U search for the lowest filling of the orbitals (30 atoms, 9 k-points, spin-polarised, light settings): 2.4 min on 4 vCPUs (AMD EPYC).", "HSE06 single point, unfinished, 2 runs (60 atoms, spin-polarised, cell with vacuum): 20 h (12 k-points) and 20 h (6 k-points) on 16 vCPUs (Intel Xeon).", "Together these used 927 vCPU-hours.", "These runs were for 8 cuts of its faces together."]}}